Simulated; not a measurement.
{"material": "bilayer Ti₂PS₂", "family": "van der Waals bilayers", "design": {"layer": "Ti2PS2"}, "joint": "bilayer Ti₂PS₂", "method": "Two layers in vacuum, at 0 K, with their atoms and lattice relaxed in r²SCAN+rVV10 (PAW, 500 eV, and 700 eV for the lattice). They are also pressed up to 1.2 Å closer and relaxed again, and the lower minimum is kept. Stiffnesses are those between the layers' centres of mass, with each plane of atoms free to move as a whole, and that for shear is the mean of two directions. The parted layers keep the joint's lattice. Where a crystal has two unlike gaps that alternate, only one is calculated. Band gaps are found on a k-mesh, where any spin–orbit shift is r²SCAN's, and any shift to HSE06 is interpolated from a mesh that may be coarser. Energies and forces have no spin–orbit coupling or dipole correction. No other stacking, magnetic order or charge-density wave is sought.", "check_against_measurements": {"summary": "Against the shear modes of few-layer graphene, hBN and 18 stacks of chalcogenides, measured by Raman scattering or pump and probe, the mean shear stiffness was 38% off in a change between two of them, and it met the check's bar only without Bi₂Te₃ (Zhao et al., 2014), which had been set aside beforehand. It was too low in every case, and by 26 to 62% in the tellurides, among them MnBi₂Te₄ (Bartram et al., 2022), the only magnet or ternary, and one crystal's softer direction was threefold off (Froehlicher et al., 2017). Against breathing modes the normal stiffness was too low in 17 of 20 crystals, and most of its error is from Bi₂Te₃ and MnBi₂Te₄, whose measurements others contradict. The gap was 0.15 Å wider on average than 26 bulk crystals' (Crystallography Open Database), or 0.08 Å without the four whose outermost atoms are pnictogens. The work of separation missed its bar, and at 0.19 J/m² off in a change did no better than predicting none.", "properties": {"shear stiffness": {"bar": "met", "least_change_taken_as_resolved": "40%"}, "normal stiffness": {"bar": "missed, with an error in a change of 76% on all 20 crystals, against a bar of 28%, and 104% for predicting no change", "least_change_taken_as_resolved": "80%"}, "gap between the layers": {"bar": "missed, with an error in a change of 0.33 Å, against a bar of 0.15, and 0.64 for predicting no change", "least_change_taken_as_resolved": "0.35 Å"}}, "failed": {"work of separation": "an error in a change of 0.19 J/m², against a bar of 0.10 and 0.19 for predicting no change"}}, "start": "The layers began as they lie in a library's structure of the crystal, which a learned potential had relaxed. The library doesn't list that structure as measured. Their gap began at 3.24 Å. Once relaxed, they were pressed 1.2 Å closer and relaxed again, which led to the same energy, within 0.002 J/m².", "spins": "The calculation has no spin polarisation.", "k_mesh": [18, 18], "values": {"normal_stiffness_GPa_per_nm": 72.3, "breathing_mode_per_cm": 36.3, "breathing_mode_share_of_rigid_motion": 1.0, "shear_stiffness_GPa_per_nm": 20.7, "shear_modes_per_cm": [19.4, 19.4], "gap_between_outermost_nuclei_angstrom": 2.921, "nearest_atoms": "S–S", "nearest_distance_angstrom": 3.53, "work_of_separation_J_per_m2": 0.371, "rigid_pull_angstrom_and_J_per_m2": [[-0.3635, 0.076], [-0.1835, 0.016], [-0.0035, 0.0], [0.1765, 0.0102], [0.3565, 0.0345], [0.5365, 0.0651], [0.7165, 0.0973], [0.8965, 0.1284], [1.0765, 0.157]], "one_layer_as_it_lies_in_the_joint": {"method": "r²SCAN+rVV10 without spin–orbit coupling", "band_gap_eV": 0}, "bilayer": {"method": "r²SCAN+rVV10 without spin–orbit coupling", "band_gap_eV": 0}}, "structure_before_relaxing": {"lattice_angstrom": [[3.4557, 0.0, 0.0], [-1.7278, 2.9927, 0.0], [0.0, 0.0, 29.16]], "symbols": ["Ti", "P", "S", "Ti", "S", "Ti", "P", "S", "Ti", "S"], "positions_angstrom": [[0.0, 0.0, 11.565], [1.728, 0.998, 10.095], [0.0, 1.995, 12.958], [0.0, 1.995, 8.624], [0.0, 0.0, 7.232], [1.728, 0.998, 20.536], [0.0, 1.995, 19.065], [0.0, 0.0, 21.928], [0.0, 0.0, 17.595], [1.728, 0.998, 16.202]], "layer": [0, 0, 0, 0, 0, 1, 1, 1, 1, 1]}, "structure": {"lattice_angstrom": [[3.445, 0.0, 0.0], [-1.7225, 2.9835, 0.0], [0.0, 0.0, 29.16]], "symbols": ["Ti", "P", "S", "Ti", "S", "Ti", "P", "S", "Ti", "S"], "positions_angstrom": [[0.0, 0.0, 11.738], [1.723, 0.994, 10.256], [0.0, 1.989, 13.121], [0.0, 1.989, 8.774], [0.0, 0.0, 7.391], [1.723, 0.994, 20.389], [0.0, 1.989, 18.907], [0.0, 0.0, 21.773], [0.0, 0.0, 17.426], [1.723, 0.994, 16.042]], "layer": [0, 0, 0, 0, 0, 1, 1, 1, 1, 1]}, "run_times": ["r²SCAN+rVV10 relaxation of the lattice in the DFT code, 2 runs (10 atoms): 59 to 62 s each on 16 vCPUs (AMD EPYC, Intel Xeon).", "r²SCAN+rVV10 relaxation (10 atoms): 6 s on 16 vCPUs (AMD EPYC).", "r²SCAN+rVV10 relaxation, 2 runs (5 atoms): 23 to 26 s each on 4 vCPUs (AMD EPYC).", "r²SCAN+rVV10 single points, 6 runs (10 atoms): 88 to 205 s each on 16 vCPUs (AMD EPYC, Intel Xeon).", "r²SCAN+rVV10 band edges, 2 runs (5 to 10 atoms): 4 to 9 s each on 16 vCPUs (AMD EPYC, Intel Xeon)."]}